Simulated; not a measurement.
{"formula": "Sc6CrRh5", "space_group": "Immm", "property": "plasma frequency and Fermi velocity", "method": {"name": "r²SCAN", "program": "The DFT code and BoltzTraP2 26.3.1", "known_error": "In our tests on 28 metals, its plasma frequencies missed the measured ones by 13% in the median and were mostly too high, most of all in the magnets Fe and FeSn, at 1.7 and 2.6 times the measured."}, "notes": ["BoltzTraP2 interpolated the bands from 2999 irreducible k-points. The sums over the Fermi surface are at 300 K, without spin–orbit coupling. The plasma frequency is Drude's, unscreened. All electrons are taken to have one mean free path λ, which isn't calculated. Correlations that make electrons heavier are left out.", "These are the figures of the magnetic order that is given, and can change much with that order.", "The remaining notes are on the crystal's structure and ground state.", "r²SCAN puts the magnetic metals Cr, Fe and Co too low in energy beside many of their compounds, so one that has been made can seem unstable, most of all where that element is among its competing phases.", "r²SCAN can give a metal moments that are too large, or that the real one lacks, and can choose the wrong order."], "values": {"plasma_frequency_eV": 3.09, "rms_fermi_velocity_1e5_m_per_s": 4.82, "resistivity_times_mean_free_path_1e-16_ohm_m2": 27.0, "lowest_plasma_frequency_eV": 2.87, "highest_plasma_frequency_eV": 3.4, "resistivity_times_mean_free_path_along_best_axis_1e-16_ohm_m2": 21.6, "resistivity_times_mean_free_path_along_worst_axis_1e-16_ohm_m2": 32.5}, "structure": {"cell": {"a": 4.557, "b": 6.503, "c": 13.697}, "sites": [["Sc", "4g", 0, 0.2591, 0], ["Sc", "8l", 0, 0.2454, 0.33], ["Cr", "2b", 0, 0.5, 0.5], ["Rh", "2c", 0.5, 0.5, 0], ["Rh", "4i", 0, 0, 0.1625], ["Rh", "4j", 0.5, 0, 0.332]], "relaxed_in": "r²SCAN", "starting_structure": "a calculated one from the Alexandria database"}, "ground_state": {"method": "r²SCAN", "program": "dft", "energy_above_hull_meV_per_atom": 20, "magnetic_order": "antiferromagnetic"}, "notes_on_the_results": {"notes": ["The plasma frequency is 3.40 eV along b, 2.99 along a and 2.87 along c, with a root mean square of 3.09. On their own k-mesh, these sums have 0.27 states per eV and atom at the Fermi level.", "The resistivity times λ is 21.6 × 10⁻¹⁶ Ω m² along b, 29.5 along a and 32.5 along c, with a harmonic mean of 27.0."]}, "run_times": {"this_property": ["r²SCAN single point with band energies, 28 runs (24 atoms, 288 k-points, spin-polarised): from 96 s (bands at 160 k-points) to 9.6 min (bands at 272 k-points) on 16 vCPUs, summing to 75 min.", "BoltzTraP2, band interpolation and Boltzmann transport, 5 runs (24 atoms, 20 bands): from 6 s (53 irreducible k-points) to 78 s (2,999 irreducible k-points) on 4 vCPUs (AMD EPYC), summing to 1.9 min.", "Together these used 20 vCPU-hours."]}}